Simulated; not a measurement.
{"formula": "NiCrTe4", "space_group": "C2/m", "property": "altermagnetism and spin splitting", "method": {"name": "r²SCAN+rVV10", "program": "dft", "known_error": "Its classing of a given order agreed with a second analysis for all 137 antiferromagnets in our tests, so it is as sure as the calculated order and structure."}, "notes": ["The values leave out spin–orbit coupling.", "The remaining notes are on the crystal's structure and ground state.", "r²SCAN+rVV10 can give a metal moments that are too large, or that the real one lacks, and can choose the wrong order."], "structure": {"cell": {"a": 13.223, "b": 3.857, "c": 6.712, "beta": 119.64}, "sites": [["Ni", "2a", 0, 0, 0], ["Cr", "2d", 0, 0.5, 0.5], ["Te", "4i", 0.1248, 0, 0.7967], ["Te", "4i", 0.381, 0, 0.7281]], "relaxed_in": "r²SCAN+rVV10", "starting_structure": "a calculated one, made by putting other elements into a structure from the Materials Project or the Crystallography Open Database and relaxing it with the learned potential PET-OMat"}, "values": {"is_altermagnet": false, "largest_spin_moment_within_a_sphere_μB": 2.94}, "ground_state": {"method": "r²SCAN+rVV10", "program": "dft", "energy_above_hull_meV_per_atom": 37, "magnetic_order": "antiferromagnetic"}, "notes_on_the_results": {"notes": ["In the calculated order, spins are parallel out to 3.86 Å, and opposed in all of the Cr–Cr pairs at 6.71 Å and in all at 6.89 Å. The real crystal's pattern can be another.", "It isn't an altermagnet, since a translation takes one spin's atoms to the other's, which makes the two spins' bands the same at every k-point. None of the orders that were searched is one."]}}